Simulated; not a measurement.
{"film": "amorphous In–Ga–Zn oxide (In:Ga:Zn = 4:1:1)", "defect": "one added H", "method": "Plane-wave PAW DFT in VASP 6.6.1, with the potentials In_d, Ga_d_GW, Zn, O and H, at 450 eV, in a periodic amorphous cell of about 72 metal atoms, made self-consistent at the one k-point (¼, ¼, ¼). Each run begins with a rough one in PBEsol, which in a charged cell gives a BRMIX warning, as it starts from neutral atoms. Every run is a single point at a structure that r²SCAN relaxed in our DFT code, in a cell that a learned potential had quenched. A defect's structure is a minimum from a search about one site. It needn't be the lowest there, nor its charge the stable one. The cell has one defect for about 100 O, and a uniform background cancels any charge. Its O are matched to the perfect film's by the least movement, which also names any vacant site, and a distance from the defect is from the nearest of that site and its H. The O K edge is the absorption of X-rays by one O's 1s electron, in the dipole approximation, as the mean of three polarisations. The cell is made self-consistent, without spin, with a whole 1s electron or half of one taken from that O and from the cell, in the meta-GGA r²SCAN or LAK. With that density held, the empty levels are found at four special k-points. A line's energy is its level, plus the cost in total energy of the whole hole in the same functional, plus one constant for each method, which puts crystalline ZnO's highest peak at 537.6 eV, the median of seven published spectra, which span 1.1 eV. Lines are Gaussians, 1 eV wide at half height, and there are no vibrations or excitations of a second electron. Everything is for 528 to 548 eV. The edge is where the cross-section first reaches 0.25 Mb, the mean energy is weighted by it, and a peak is a maximum that stands out by 3% of the highest. An initial-state shift is the depth of r²SCAN's 1s level with no hole, less the mean in the perfect cell. For that, the levels of the half of the atoms that lie furthest from the defect are aligned with the perfect cell's. The O is the hydroxyl's, or at a vacancy the one within 4 Å whose level the vacancy changes most, up or down. It's compared with the O at the same site of the perfect film. A film's spectrum would be the mean over all its O. The initial-state shifts aren't corrected for the charged defect's periodic images or background. In, Ga and Zn count as bonded to O within 2.65, 2.35 and 2.5 Å, and to H within 2.45, 2.2 and 2.25, and H to O within 1.3.", "film's_making": "The film is modelled by 7 cubic, periodic and stoichiometric cells of 174 atoms, with no surface and no hydrogen of their own. A learned potential cooled each from a melt, at 10 K/ps from 1,900 to 700 K, at no pressure. 1 more of this film's cells was dropped for beginning to crystallise. r²SCAN relaxed the cells to zero pressure, though a cube keeps a shear stress of about 1 GPa, and aged them: it put a vacancy (neutral, and +2) or a proton at each O, or a hydride beside each metal atom, relaxed, undid that and relaxed again, and kept any form that was over 0.04 eV lower with no O–O or metal–metal bond. A wider search can still find lower ones. A sputtered or ALD film isn't made so, and its structure may differ.", "known_errors": "At three sites in r²SCAN with a whole hole, a 3×3×3 mesh in place of the four k-points changed the cross-section by 1% on average, and moved the edge and peaks by at most 0.1 eV, though a faint peak can come or go. No larger cell was tried, and no second code has repeated a spectrum.", "lab_check": "Six measured peaks of crystalline β-Ga₂O₃, In₂O₃ and Mg(OH)₂ were compared with our nearest ones. On the scale that we had fixed beforehand, from the highest peaks of ZnO and MgO, r²SCAN's with a whole hole were 1.0 eV off on average, or 30% of the peaks' spacing, which misses our bar of 15%. That matched different peaks of MgO, so after seeing the spectra we set the scale here on ZnO alone. On it the miss is 0.5 eV (15%) with a whole hole in either functional, which is no fresh test. Half a hole does as well on the oxides, but gives no separate first peak in the hydroxide. The heights weren't checked, and we found no measured spectrum of a film like these or of a defect.", "series": "O K edges: added H atoms in amorphous In–Ga–Zn oxide (In:Ga:Zn = 4:1:1)", "cell": {"name": "cell 5, site 151", "atoms_with_no_defect": "In48 Ga12 Zn12 O102", "side_Å": 13.17, "film's_density_g/cm³": 6.37}, "charge": "+1", "hydrogen_is": "a hydroxyl", "atoms_within_4_Å_of_the_defect_or_described_below,_by_their_numbers_in_this_cell,_xyz_in_Å": "H 174: 0.00 0.00 0.00; O 132: 0.36 0.52 -0.80; O 151: -0.64 -0.93 1.13; In 37: 1.18 -1.36 -1.74; In 28: -1.67 0.73 -1.86; In 42: 0.60 2.58 -0.06; In 35: 0.22 0.45 2.63; O 133: -0.78 2.13 1.55; Ga 58: -2.46 -1.07 0.90; O 97: -2.83 0.53 0.03; O 163: 1.86 1.50 1.65; O 150: -1.01 -1.28 -2.45; O 73: 1.44 -2.58 -0.11; In 38: 0.31 -2.82 1.67; O 109: -1.32 2.81 -1.36; O 144: 1.24 -1.49 2.91; Zn 64: 3.39 0.46 0.72; O 108: 3.28 -0.90 -1.14; O 154: -2.92 -2.50 -0.16; Ga 54: -2.68 2.48 1.24", "O": "atom 132", "is": "a hydroxyl's O", "neighbours_(and_how_many_O_each_metal_has)": "In at 2.21 Å (6 O), In at 2.25 Å (6 O), In at 2.30 Å (6 O); H at 1.018 Å", "from_the_defect_Å": 1.02, "in_the_perfect_film": "In at 2.06 Å (6 O), In at 2.06 Å (5 O), In at 2.20 Å (6 O)", "moved_from_there_Å": 0.53, "initial-state_shift_in_r²SCAN_eV": 1.08, "of_which_the_change_from_the_perfect_film_eV": 1.33, "absorption_in_the_perfect_film": {"cross-section_in_Mb_at_every_0.5_eV_from_528_eV": {"r²SCAN, whole hole": "0.00 0.00 0.00 0.00 0.01 0.04 0.11 0.31 0.61 0.92 1.05 0.95 0.69 0.49 0.42 0.43 0.54 0.70 0.84 0.91 0.84 0.71 0.64 0.60 0.55 0.51 0.47 0.39 0.33 0.32 0.31 0.29 0.28 0.28 0.29 0.29 0.28 0.30 0.33 0.35 0.36", "r²SCAN, half a hole": "0.00 0.00 0.00 0.01 0.03 0.08 0.18 0.35 0.60 0.86 1.08 1.06 0.81 0.59 0.50 0.51 0.62 0.78 0.95 1.00 0.96 0.91 0.85 0.79 0.75 0.72 0.61 0.47 0.42 0.40 0.38 0.35 0.33 0.33 0.32 0.30 0.32 0.35 0.36 0.38 0.40", "LAK, whole hole": "0.00 0.00 0.00 0.00 0.01 0.04 0.12 0.31 0.61 0.92 1.03 0.92 0.69 0.49 0.42 0.43 0.53 0.69 0.82 0.87 0.80 0.67 0.61 0.57 0.53 0.50 0.46 0.40 0.33 0.32 0.31 0.28 0.27 0.27 0.28 0.28 0.28 0.29 0.33 0.34 0.36"}, "peaks_in_eV_(and_Mb)": {"r²SCAN, whole hole": "533.0 (1.05), 537.5 (0.91)", "r²SCAN, half a hole": "533.2 (1.11), 537.4 (1.00)", "LAK, whole hole": "532.9 (1.03), 537.4 (0.87)"}, "edge_eV": {"r²SCAN, whole hole": 531.38, "r²SCAN, half a hole": 531.22, "LAK, whole hole": 531.37}, "mean_energy_eV": {"r²SCAN, whole hole": 538.11, "r²SCAN, half a hole": 538.24, "LAK, whole hole": 538.09}}, "absorption_with_the_defect": {"cross-section_in_Mb_at_every_0.5_eV_from_528_eV": {"r²SCAN, whole hole": "0.00 0.00 0.00 0.00 0.00 0.00 0.00 0.00 0.02 0.07 0.20 0.44 0.68 0.86 0.89 0.75 0.58 0.52 0.63 0.85 1.02 1.11 1.26 1.28 1.22 1.15 0.98 0.73 0.56 0.45 0.36 0.27 0.22 0.21 0.21 0.21 0.22 0.23 0.23 0.24 0.26", "r²SCAN, half a hole": "0.00 0.00 0.00 0.00 0.00 0.00 0.00 0.02 0.05 0.13 0.27 0.44 0.63 0.80 0.91 0.82 0.58 0.45 0.46 0.56 0.68 0.84 1.05 1.24 1.37 1.35 1.40 1.46 1.21 0.88 0.61 0.43 0.34 0.30 0.27 0.27 0.27 0.27 0.27 0.28 0.31", "LAK, whole hole": "0.00 0.00 0.00 0.00 0.00 0.00 0.00 0.00 0.02 0.06 0.17 0.38 0.63 0.84 0.88 0.79 0.64 0.55 0.62 0.82 1.01 1.09 1.20 1.23 1.18 1.14 0.97 0.72 0.55 0.45 0.38 0.30 0.24 0.21 0.21 0.21 0.21 0.22 0.23 0.24 0.26"}, "peaks_in_eV_(and_Mb)": {"r²SCAN, whole hole": "534.8 (0.90), 539.3 (1.29)", "r²SCAN, half a hole": "535.0 (0.91), 541.4 (1.46)", "LAK, whole hole": "534.8 (0.89), 539.3 (1.24)"}, "edge_eV": {"r²SCAN, whole hole": 533.11, "r²SCAN, half a hole": 532.94, "LAK, whole hole": 533.21}, "mean_energy_eV": {"r²SCAN, whole hole": 539.09, "r²SCAN, half a hole": 539.66, "LAK, whole hole": 539.13}}, "change_from_the_perfect_film_eV": {"edge": {"r²SCAN, whole hole": 1.73, "r²SCAN, half a hole": 1.72, "LAK, whole hole": 1.84}, "mean energy": {"r²SCAN, whole hole": 0.98, "r²SCAN, half a hole": 1.43, "LAK, whole hole": 1.04}}, "run_times": ["r²SCAN ground state, with core levels and field gradients, in VASP, 2 runs (174 to 175 atoms): 583 to 715 s each on 16 vCPUs (AMD EPYC).", "r²SCAN single point with a core hole, and its absorption at that density, in VASP, 2 runs (174 to 175 atoms): 2,729 to 2,955 s each on 16 vCPUs (AMD EPYC).", "r²SCAN single point with half a core hole, and its absorption at that density, in VASP, 2 runs (174 to 175 atoms): 1,509 to 2,621 s each on 16 vCPUs (AMD EPYC).", "LAK single point with a core hole, and its absorption at that density, in VASP, 2 runs (174 to 175 atoms): 2,598 to 2,657 s each on 16 vCPUs (AMD EPYC, Intel Xeon).", "LAK ground state, with core levels and field gradients, in VASP, 2 runs (174 to 175 atoms): 812 to 1,000 s each on 16 vCPUs (AMD EPYC, Intel Xeon)."]}